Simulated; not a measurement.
{"formula": "Sc8IrSn2", "space_group": "C2/m", "property": "orbital make-up of the electronic states", "method": {"name": "r²SCAN, with Löwdin's projections of the states", "program": "our DFT code", "known_error": "In our tests on 61 crystals, our DFT code and VASP agreed within 0.05 eV on a centre and 1 point on a share nine times in ten, but another choice of orbitals often changes a share by 10 to 60% of itself, and typically moves a centre by 0.1 eV, or by 0.3 for an early metal's d and 0.7 for a metal's p."}, "notes": ["Our DFT code projects the states on free atoms' orbitals, made orthogonal by Löwdin's method, and our own script averages over energy, so counts and shares are approximate.", "A shell's centre is the mean energy of the middle 80% of its filled states, over all its element's atoms, and its marks are the means around their 10% and 90% points. Its count includes its share of the bonds, so a formally empty shell has one too.", "Energies are from the Fermi level, and states are counted down to −12 eV, or −17 for Sc 3d, Sn 5s and Sn 5p. A shell may have gaps between its marks, so its centre is a mean and needn't be a level. Weight in a distant band can pull a mark far out, and the centre too.", "Densities of states are of both spins, and are converged to about 5%, except beside narrow peaks and in dips. Those at the Fermi level are averaged over about 0.1 eV, so beside a steep edge they take in its tail.", "The rest of the states lies in shells that aren't named, such as most elements' outer s, or in no orbital, as between the atoms. Most metals' empty p shells aren't projected on, so their neighbours' counts and shares take in part of that weight.", "The d shell of Sc is wide enough to take in part of the neighbours' states, so its weight in the filled states and at the Fermi level can be too high.", "These states are calculated without spin–orbit coupling, which would split Ir 5d and Sn 5p."], "caution": "The crystal's structure or ground state is in some doubt; see the notes after the results.", "structure": {"cell": {"a": 18.21, "b": 4.696, "c": 6.155, "beta": 107.09}, "sites": [["Sc", "4i", 0.0882, 0, 0.458], ["Sc", "4i", 0.1456, 0, 0.0098], ["Sc", "4i", 0.2771, 0, 0.6757], ["Sc", "4i", 0.479, 0, 0.209], ["Ir", "2a", 0, 0, 0], ["Sn", "4i", 0.3213, 0, 0.249]], "relaxed_in": "r²SCAN", "starting_structure": "a calculated one from the Alexandria database"}, "values": {"filled_shells": {"Sc 3d": {"electrons_per_atom": 1.9, "centre_eV": -1.48, "lower_mark_eV": -3.8, "upper_mark_eV": -0.2}, "Ir 5d": {"electrons_per_atom": 8.1, "centre_eV": -3.27, "lower_mark_eV": -3.6, "upper_mark_eV": -2.7}, "Sn 5s": {"electrons_per_atom": 1.4, "centre_eV": -7.99, "lower_mark_eV": -8.7, "upper_mark_eV": -5.8}, "Sn 5p": {"electrons_per_atom": 3.5, "centre_eV": -2.66, "lower_mark_eV": -4.0, "upper_mark_eV": -1.2}}, "states_at_the_fermi_level_per_eV_per_atom": 0.71, "mean_states_per_eV_per_atom_in_ranges_from_the_fermi_level": {"−1.5 to 0 eV": 0.76, "−0.3 to 0 eV": 0.71, "0 to 0.3 eV": 1.0, "0 to 1.5 eV": 1.22}, "shares_at_the_fermi_level_percent": {"Sc 3d": 83, "Sn 5p": 3, "Ir 5d": 2, "the rest": 11}, "states_at_the_fermi_level_per_eV_per_atom_of_its_element": {"Sc 3d": 0.81, "Ir 5d": 0.15, "Sn 5s": 0.008, "Sn 5p": 0.12}}, "ground_state": {"method": "r²SCAN", "program": "our DFT code", "energy_above_hull_meV_per_atom": 96, "magnetic_order": "antiferromagnetic"}, "notes_on_the_results": {"notes": ["Within 1.5 eV of the Fermi level the density of states, per eV and atom and averaged over about 0.1 eV, is highest (1.51) at +1.40 eV. Within 1.5 eV of the Fermi level it is lowest (0.41) at the lower end of that range.", "The remaining notes are on the crystal's structure and ground state.", "DFT often gives a metal weak moments that the real one lacks, so this one's may not be real."]}, "run_times": {"this_property": ["Our DFT code, r²SCAN single point with density of states (22 atoms, 192 k-points, 1,350-point k-mesh for the density of states, spin-polarised): 6.5 min on 16 vCPUs (AMD EPYC)."]}}